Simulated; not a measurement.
{"formula": "Ti2Pd", "space_group": "Cmcm", "property": "magnetic ground state among collinear orders", "method": {"name": "r²SCAN", "program": "dft", "known_error": "On metals with no moment on V to Ni or in an f shell in our tests, it told rightly whether a magnet has a net moment or is an antiferromagnet in 4 of 7, gave moments to 7 of 18 that have no magnetic order, and made weak magnets' moments several times too large. Its competing phases and elements may have used any of our builds. Put on one zero, their energies agreed within 0.13 meV per atom in nine of ten, but about one magnetic run in fifty ended in another state."}, "notes": ["The moments are spins alone, and a site's is that within a sphere whose radius is about 0.4 of its atom's shortest bond.", "A label such as Ti1 counts that element's sites, in the structure's order.", "r²SCAN can give a metal moments that are too large, or that the real one lacks, and can choose the wrong order."], "caution": "Some of these results are doubtful; see the notes after them.", "values": {"magnetic_order": "antiferromagnetic", "kind_of_order_is_decided_in_this_method": true, "net_moment_μB_per_formula_unit": 0.0, "site_moments_μB": {"Ti1": [0.68, -0.68], "Ti2": [0.39, -0.39]}, "list_of_orders": [{"order": "the ground state's order (spins opposed in 2/3 of the Ti2–Ti2 pairs at 2.84 Å, none of the Ti1–Ti2 pairs at 2.87 Å, none of the Ti1–Ti1 pairs at 3.86 Å and none of the Ti1–Ti2 pairs at 4.80 Å)", "energy_meV_per_magnetic_atom": -10.6}, {"order": "spins opposed in 2/3 of the Ti2–Ti2 pairs at 2.84 Å, none of the Ti1–Ti2 pairs at 2.87 Å, all of the Ti1–Ti1 pairs at 3.86 Å and all of the Ti1–Ti2 pairs at 4.80 Å", "energy_meV_per_magnetic_atom": -6.1}, {"order": "spins opposed in all of the Ti2–Ti2 pairs at 2.84 Å, none of the Ti1–Ti2 pairs at 2.87 Å, all of the Ti1–Ti1 pairs at 3.86 Å and all of the Ti1–Ti2 pairs at 4.80 Å (0.4 to 0.7 μB on only 3/4 of the Ti)", "energy_meV_per_magnetic_atom": -3.2}, {"order": "parallel spins (0.2 to 0.6 μB on Ti)", "energy_meV_per_magnetic_atom": 0}]}, "structure": {"cell": {"a": 2.84, "b": 14.902, "c": 4.568}, "sites": [["Ti", "4c", 0, 0.1052, 0.25], ["Ti", "4c", 0, 0.7805, 0.25], ["Pd", "4c", 0, 0.4435, 0.25]], "relaxed_in": "r²SCAN", "starting_structure": "a calculated one from the Open Quantum Materials Database"}, "ground_state": {"method": "r²SCAN", "program": "dft", "energy_above_hull_meV_per_atom": 97}, "notes_on_the_results": {"notes": ["By their coarse meshes of k-points, the list's energies can be several meV off.", "The crystal lies 97 meV per atom above another structure of this formula, a measured one (COD 1522585) in space group I4/mmm.", "Spins are opposed in 2/3 of the Ti2–Ti2 pairs at 2.84 Å and in none of the Ti1–Ti1 pairs at 2.84 Å. The spins form alternating (100) layers, 1.4 Å apart.", "This is the lowest state found from 11 collinear starts. The list's distances and energies, per Ti, are from rougher runs with fewer k-points, on the structure relaxed from parallel spins. With the two compared states relaxed and with the full k-points, this state lies 13.0 meV per Ti below parallel spins. The list leaves out further states, from +1.5 up."]}}